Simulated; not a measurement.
{"series": "Guests making the same hops into vacancies of amorphous Ni₆₀Nb₄₀, in which only the guest changes", "guest": "Nb", "host": "amorphous Ni₆₀Nb₄₀", "what": "One Nb atom on a site of Nb or Ni, hopping into a vacancy of that site's element beside it. A real glass needn't diffuse by vacancies, which can close up, above all when it's warm.", "method": "Plane-wave PAW DFT in our DFT code, in neutral cells at the host's own lattice, with a Gaussian smearing of 0.1 eV and no vibrational terms. r²SCAN relaxed the atoms to about 0.025 eV/Å, and ran climbing-image elastic bands to 0.06, at the one k-point (¼, ¼, ¼) and without the program's default test that a top has only one unstable direction. Its energies are single points with a search for lower electronic states, on a shifted 2×2×2 mesh, with a smooth cutoff centred on 510 eV, and are extrapolated to no smearing. PBEsol and RPBE have the same structures, scaled to the host's volume in that functional, with no relaxation or search of their own, so a very low barrier can come out negative. They start from r²SCAN's state, or for a foreign guest from V to Ni afresh, with a moment on it.", "search": "The learned potential PET-MAD-S 1.6 tried 96 random vacancies, each with up to three of its nearest like atoms. 64 stayed open at both ends of a hop with a barrier, and each took its easiest such hop. r²SCAN ran 12 of them for the host's own atom, and these are among those that it confirmed. So they aren't a fair sample of all its sites, and probably favour that atom over a guest. A guest starts from that atom's band. The potential also relaxed three bowed paths for it, and r²SCAN ran the lowest that went another way, if that was about as low. Other neighbours' hops, and the vacancy's way back round the guest, weren't tried.", "definitions": "The substitution energy is that of exchanging a host atom for the guest, with both elements as reservoirs. It and the binding count from any lower state to which the host relaxed once its atom was put back (host_settled_by_eV). A vacancy's formation energy is against its own element too. The binding is positive where the guest makes the vacancy cheaper to form. The barrier is the path's top over its start. The activation over the host's own atom is the guest's barrier, less that atom's on the same hop and less the binding. An element's reference is its crystal, relaxed in each functional: body-centred cubic Nb; face-centred cubic Ni (μB an atom: 0.7 in r²SCAN, 0.6 in PBEsol, 0.7 in RPBE). A rate is (kT/h) exp(−barrier/kT), with that prefactor assumed, for a guest that is already at the start. It ignores the hop back, and so is no rate of diffusion. Neighbours lie within 0.45 Å of the sum of the two covalent radii. Charges and volumes are Bader's, and are null where the program warned of unstable basins at or beside the guest, and for Be, whose charges proved erratic. Moments are Hirshfeld's, and in a host that is otherwise no magnet a small one on the cell alone may be an artefact. atoms_near lists those within 3.6 Å of the guest, by their x, y and z from it in Å. band is at the one k-point, and gives each image's distance of the guest from its start in Å, and its energy in eV. Of the other bands, an unfinished one was usually stopped as too high, so its top is no saddle, and one to no well ends under 0.05 eV below its top. band's_warnings are the program's own codes. estimated_change_at_a_relaxed_volume_eV comes from the pressures and the bulk modulus, and isn't included in any value.", "lab_check": "This missed its check. In 14 cases in glasses of metals alone, changes between guests in the main method's mean activation over the host's own atom were set against those in measured activation energies of diffusion (Hahn et al., 1987; Dörner and Mehrer, 1991; Sharma et al., 1994; Faupel et al., 2003). They were off by a mean of 0.28 eV, or 99% of their measured size, and 3 of the 6 over 0.3 eV had the right sign. No barrier, binding, substitution energy or vacancy's energy was checked by itself.", "known_errors": "Sites differ, and one guest's barriers in one host scatter by a median 60% of their mean. A missed path leaves a barrier too high. Twice as many bowed paths from another seed moved 48 barriers by a mean of 0.000 eV (0.0% of their mean size). Going from the one k-point to the mesh moved 1309 barriers of voids and vacancies by a mean of 0.05 eV (5% of their mean size), and a 3×3×3 mesh then moved 16 voids' barriers by a mean of 0.02 eV (1% of their mean size). VASP's r²SCAN, on the same structures, differed from 23 barriers by a mean of 0.005 eV (0.5% of their mean size). The test of a top's order left 13 voids' barriers unchanged, 12 of them in metallic glasses. Three more, in trial cells of nitrides, gave no comparison, as the repeat found a lower start. No larger cell was tried.", "the_host": {"cells": "3 periodic cells with no surface, chosen from four or five for a low energy and no strong Bragg peak, though so small a cell can be partly ordered or demixed. Learned potentials quenched them from the melt (NEP89, under 1 GPa, at about 1, 2 and 6 K/ps). The learned PET-MAD-S 1.6 annealed each briefly and kept whichever of 580 or more local disturbances, swaps of unlike atoms among them, lowered it, and r²SCAN relaxed it to about zero stress. Such a glass can still settle further, and a deposited film can be more porous, less pure or crystalline.", "atoms_in_a_cell": {"Nb": 40, "Ni": 60}, "in_r²SCAN_without_spin": {"density_g_cm3": 8.9, "one_cell's_rough_bulk_modulus_GPa": 210, "states_at_the_Fermi_level_per_eV_and_atom": 0.9, "mean_Bader_charges_e": {"Nb": 0.94, "Ni": -0.62}}}, "over_the_hops": {"on_Nb_sites": {"barrier_eV": {"count": 2, "mean": {"r²SCAN": 0.8, "PBEsol": 0.86, "RPBE": 0.85}, "r²SCAN's_range": [0.77, 0.83], "r²SCAN's_standard_error": 0.03, "methods'_agreement_beyond_0.05_eV": {"on_each_member's_sign": {"agree": 2, "disagree": 0}, "on_each_pair's_order": {"agree": 1, "disagree": 0}}}}, "on_Ni_sites": {"substitution_energy_eV": {"count": 2, "mean": {"r²SCAN": 1.06, "PBEsol": 1.1, "RPBE": 1.03}, "r²SCAN's_range": [1.04, 1.08], "r²SCAN's_standard_error": 0.02, "methods'_agreement_beyond_0.05_eV": {"on_each_member's_sign": {"agree": 2, "disagree": 0}, "on_each_pair's_order": {"agree": 0, "disagree": 0, "too_close_to_tell": 1}}}, "binding_to_the_vacancy_eV": null, "barrier_eV": null, "activation_over_the_host's_own_atom_eV": null}}, "hops": [{"hop": 1, "cell": 1, "between_sites_of": "Nb", "barrier_eV": {"r²SCAN": 0.83, "PBEsol": 0.89, "RPBE": 0.91}, "end_over_start_eV": {"r²SCAN": -0.41, "PBEsol": -0.35, "RPBE": -0.2}, "vacancy's_formation_energy_with_no_guest_eV": {"r²SCAN": 2.83, "PBEsol": 2.92, "RPBE": 2.54}, "log10_of_the_hop's_rate_per_s": {"100 °C": {"r²SCAN": 1.7, "PBEsol": 0.8, "RPBE": 0.6, "spread": 1.1}, "400 °C": {"r²SCAN": 6.9, "PBEsol": 6.5, "RPBE": 6.3, "spread": 0.6}}, "in_r²SCAN": {"at_the_start": {"neighbours": {"Nb": {"count": 7, "shortest_Å": 2.77, "mean_Å": 3.02}, "Ni": {"count": 8, "shortest_Å": 2.68, "mean_Å": 2.89}}, "charge_e": 0.75, "volume_Å³": 16.2, "moment_μB": 0.0, "atoms_near": "Ni 2.09 -0.62 1.55; Ni 1.36 -2.41 -0.08; Nb 0.40 0.91 -2.58; Ni -1.94 1.64 -1.18; Nb -0.30 -2.11 1.83; Ni 0.47 -1.72 -2.22; Ni -1.67 -0.61 -2.23; Ni 2.22 1.71 -0.64; Nb -2.93 -0.47 0.11; Nb 1.47 2.01 1.74; Nb -1.77 2.03 1.43; Ni 0.31 0.30 3.04; Nb -1.31 -2.76 -0.78; Ni -1.90 -0.27 2.56; Nb -0.19 3.32 -0.23"}, "at_the_top": {"neighbours": {"Nb": {"count": 6, "shortest_Å": 2.71, "mean_Å": 3.31}, "Ni": {"count": 6, "shortest_Å": 2.5, "mean_Å": 2.8}}, "charge_e": 0.89, "volume_Å³": 17.5, "moment_μB": 0.0, "atoms_near": "Ni 0.88 -0.75 2.21; Ni 1.23 2.20 -0.34; Ni 0.19 -2.54 0.48; Ni -0.71 -1.80 -1.76; Nb -0.94 0.98 -2.34; Nb 0.32 1.94 2.23; Ni 2.57 -1.83 0.87; Ni 1.52 -2.47 -1.52; Ni 1.64 1.29 -2.61; Nb -1.47 -1.99 2.36; Nb -1.38 3.20 0.25; Ni -2.88 -0.63 -1.90; Nb 3.23 0.62 1.45"}, "moving_most_across_the_top": "the guest", "at_the_end": {"neighbours": {"Nb": {"count": 4, "shortest_Å": 2.91, "mean_Å": 3.09}, "Ni": {"count": 10, "shortest_Å": 2.53, "mean_Å": 2.76}}, "charge_e": 0.99, "volume_Å³": 15.5, "moment_μB": 0.0}, "jump_Å": 2.71, "neighbours_left_behind": 9, "other_atoms_that_moved_over_1_Å": [], "band": [[0.0, 0.0], [0.1, 0.08], [0.3, 0.24], [0.6, 0.43], [1.3, 0.75], [2.0, 0.22], [2.5, -0.22], [2.6, -0.34], [2.7, -0.46]], "moved_with_spin": false, "rise_in_the_cell's_pressure_from_start_to_top_GPa": 0.24, "estimated_change_at_a_relaxed_volume_eV": {"barrier": 0.01}}}, {"hop": 2, "cell": 1, "between_sites_of": "Nb", "barrier_eV": {"r²SCAN": 0.77, "PBEsol": 0.83, "RPBE": 0.78}, "end_over_start_eV": {"r²SCAN": -0.03, "PBEsol": 0.03, "RPBE": -0.01}, "vacancy's_formation_energy_with_no_guest_eV": {"r²SCAN": 2.2, "PBEsol": 2.27, "RPBE": 2.02}, "log10_of_the_hop's_rate_per_s": {"100 °C": {"r²SCAN": 2.5, "PBEsol": 1.6, "RPBE": 2.4, "spread": 0.9}, "400 °C": {"r²SCAN": 7.4, "PBEsol": 6.9, "RPBE": 7.3, "spread": 0.5}}, "in_r²SCAN": {"at_the_start": {"neighbours": {"Nb": {"count": 4, "shortest_Å": 2.68, "mean_Å": 3.06}, "Ni": {"count": 11, "shortest_Å": 2.47, "mean_Å": 2.78}}, "charge_e": 1.05, "volume_Å³": 14.4, "moment_μB": 0.0, "atoms_near": "Ni 0.35 -1.99 -1.43; Ni 1.74 0.26 -1.82; Ni -0.79 -0.45 2.47; Ni 1.57 -0.23 2.15; Nb -2.63 0.12 0.54; Ni 2.22 -1.71 -0.09; Ni -1.35 2.49 -0.16; Ni 1.08 2.62 -0.01; Ni -1.99 -1.41 -1.47; Ni -1.53 -2.22 1.03; Ni -0.34 -0.11 -2.92; Nb -0.37 2.12 2.09; Nb 3.04 0.66 0.37; Ni -2.17 1.10 -1.98; Nb 0.32 2.42 -2.41"}, "at_the_top": {"neighbours": {"Nb": {"count": 4, "shortest_Å": 2.99, "mean_Å": 3.24}, "Ni": {"count": 8, "shortest_Å": 2.39, "mean_Å": 2.7}}, "charge_e": 1.11, "volume_Å³": 15.6, "moment_μB": 0.0, "atoms_near": "Ni 2.05 -0.75 -0.96; Ni 0.04 -0.79 -2.27; Ni -1.09 0.50 2.11; Ni -2.05 -1.29 0.74; Ni 1.29 1.13 1.87; Nb -2.75 1.18 -0.06; Ni 1.27 1.35 -2.35; Ni -2.29 -0.23 -2.06; Nb 2.65 1.75 -0.25; Ni 0.69 -3.02 -0.80; Nb -0.60 3.02 1.38; Nb -1.66 -2.64 -1.35; Ni 3.23 -0.41 1.09; Ni -0.68 -3.16 1.28"}, "moving_most_across_the_top": "the guest", "at_the_end": {"neighbours": {"Nb": {"count": 5, "shortest_Å": 2.96, "mean_Å": 3.23}, "Ni": {"count": 9, "shortest_Å": 2.41, "mean_Å": 2.65}}, "charge_e": 1.09, "volume_Å³": 14.3, "moment_μB": 0.0}, "jump_Å": 2.61, "neighbours_left_behind": 9, "other_atoms_that_moved_over_1_Å": [], "band": [[0.0, 0.0], [0.2, 0.12], [0.7, 0.51], [1.3, 0.8], [1.7, 0.71], [2.1, 0.37], [2.4, 0.08], [2.6, -0.02]], "moved_with_spin": false, "rise_in_the_cell's_pressure_from_start_to_top_GPa": 0.57, "estimated_change_at_a_relaxed_volume_eV": {"barrier": 0.03}}}, {"hop": 3, "cell": 2, "between_sites_of": "Ni", "no_barrier": "From both sites the guest relaxed to within 1 Å of one place, so it makes no hop between them.", "no_binding": "The guest's places with and without the vacancy are 2.5 Å apart, so the difference between two sites would count as binding.", "doubts": ["At the start, the guest lies over 1 Å from its place in the hop of the host's own atom."], "substitution_energy_eV": {"r²SCAN": 1.08, "PBEsol": 1.14, "RPBE": 1.01}, "barrier_of_the_host's_own_atom_eV": {"r²SCAN": 0.36, "PBEsol": 0.36, "RPBE": 0.3}, "vacancy's_formation_energy_with_no_guest_eV": {"r²SCAN": 2.02, "PBEsol": 2.16, "RPBE": 1.91}, "in_r²SCAN": {"with_no_vacancy": {"distance_from_the_site_Å": 0.2, "neighbours": {"Nb": {"count": 6, "shortest_Å": 2.61, "mean_Å": 2.88}, "Ni": {"count": 6, "shortest_Å": 2.46, "mean_Å": 2.64}}, "charge_e": 0.48, "volume_Å³": 15.2, "moment_μB": 0.0}, "at_the_start": {"neighbours": {"Nb": {"count": 6, "shortest_Å": 2.83, "mean_Å": 2.97}, "Ni": {"count": 7, "shortest_Å": 2.45, "mean_Å": 2.57}}, "charge_e": 0.69, "volume_Å³": 14.3, "moment_μB": 0.0, "atoms_near": "Ni 2.28 0.33 0.82; Ni -1.55 1.89 -0.54; Ni 0.31 2.36 0.92; Ni -0.38 -1.79 -1.82; Ni -0.78 -2.46 0.50; Ni 0.72 -1.21 2.22; Ni 1.08 2.06 -1.34; Nb -2.68 -0.74 -0.49; Nb -1.77 0.46 2.16; Nb 2.06 -0.34 -2.02; Nb 1.82 -2.28 -0.01; Nb -0.65 0.78 -2.79; Nb 0.58 1.15 3.10"}}}, {"hop": 4, "cell": 3, "between_sites_of": "Ni", "no_barrier": "From both sites the guest relaxed to within 1 Å of one place, so it makes no hop between them.", "no_binding": "The guest's places with and without the vacancy are 2.3 Å apart, so the difference between two sites would count as binding.", "doubts": ["At the start, the guest lies over 1 Å from its place in the hop of the host's own atom."], "substitution_energy_eV": {"r²SCAN": 1.04, "PBEsol": 1.06, "RPBE": 1.04}, "barrier_of_the_host's_own_atom_eV": {"r²SCAN": 0.3, "PBEsol": 0.25, "RPBE": 0.17}, "vacancy's_formation_energy_with_no_guest_eV": {"r²SCAN": 1.45, "PBEsol": 1.59, "RPBE": 1.39}, "in_r²SCAN": {"with_no_vacancy": {"distance_from_the_site_Å": 0.4, "neighbours": {"Nb": {"count": 9, "shortest_Å": 2.6, "mean_Å": 3.07}, "Ni": {"count": 5, "shortest_Å": 2.46, "mean_Å": 2.66}}, "charge_e": 0.54, "volume_Å³": 15.3, "moment_μB": 0.0}, "at_the_start": {"neighbours": {"Nb": {"count": 5, "shortest_Å": 2.58, "mean_Å": 2.96}, "Ni": {"count": 7, "shortest_Å": 2.44, "mean_Å": 2.73}}, "charge_e": 0.67, "volume_Å³": 15.4, "moment_μB": 0.0, "cell's_moment_μB": 1.6, "atoms_near": "Ni -0.95 -1.07 -1.98; Ni -1.18 1.50 -1.61; Ni 0.66 -2.00 1.40; Nb 1.80 0.60 1.75; Nb 1.33 0.36 -2.30; Ni -2.64 -0.67 -0.12; Ni -0.45 1.93 1.87; Nb -1.32 -0.49 2.46; Ni -2.46 1.65 0.65; Nb -1.24 -2.80 -0.09; Ni 2.04 2.38 -0.21"}}}], "run_times": ["r²SCAN relaxations and elastic bands in our DFT code, for a hop into a vacancy, 4 runs (99 atoms): 28 to 43 s each on one H200.", "searches for lower electronic states, and single points in r²SCAN, PBEsol and RPBE, in our DFT code, 7 runs (99 to 100 atoms): 40 to 126 s each on one H200.", "a search for paths on the learned potential PET-MAD-S 1.6, 2 runs (99 atoms): 51 to 93 s each on 4 vCPUs (AMD EPYC, Intel Xeon).", "r²SCAN relaxations and elastic bands in our DFT code, for a hop into a vacancy, 2 runs (99 atoms): 16 to 17 s each on one H100.", "searches for lower electronic states, and single points in r²SCAN, PBEsol and RPBE, in our DFT code, 4 runs (99 to 100 atoms): 41 to 64 s each on one H100.", "r²SCAN relaxations in our DFT code, of a guest on the host's site, 2 runs (100 atoms): 247 to 387 s each on 8 vCPUs (AMD EPYC 9755).", "r²SCAN relaxation of an element's crystal in our DFT code, 2 runs (1 atoms): 7 to 9 s each on 8 vCPUs (AMD EPYC).", "PBEsol relaxation of an element's crystal in our DFT code, 2 runs (1 atoms): 7 s each on 8 vCPUs (AMD EPYC).", "RPBE relaxation of an element's crystal in our DFT code, 2 runs (1 atoms): 6 to 8 s each on 8 vCPUs (AMD EPYC)."]}